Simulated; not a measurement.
{"formula": "ScAg8", "space_group": "I4/mmm", "property": "electric field gradients and quadrupole couplings", "method": {"name": "r²SCAN", "program": "dft", "known_error": "In our tests on 74 crystals, 83 quadrupole couplings of various elements lay typically 10% from the measured ones, and within 25% four times in five, though small ones can be far off."}, "notes": ["The gradients are for atoms at rest. Vzz is the tensor's principal value of largest size. A coupling is the size of eQVzz/h, for the isotope's tabulated quadrupole moment Q (Stone, IAEA, INDC(NDS)-0833, 2021). A site's number counts its element's sites in the structure's order."], "caution": "Some of these results are doubtful; see the notes after them.", "values": {"sites": {"Sc": {"Vzz_1e21_V_per_m2": -1.8, "asymmetry": 0.0, "Vzz_axis": "along c", "isotope": "45Sc", "quadrupole_coupling_size_MHz": 9.56, "highest_NQR_line_MHz": 2.05}, "Ag1": {"Vzz_1e21_V_per_m2": 2.96, "asymmetry": 0.47}, "Ag2": {"Vzz_1e21_V_per_m2": 4.75, "asymmetry": 0.07}}}, "structure": {"cell": {"a": 8.754, "c": 4.161}, "sites": [["Sc", "2a", 0, 0, 0], ["Ag", "8h", 0.3324, 0.3324, 0], ["Ag", "8i", 0.3341, 0, 0]], "relaxed_in": "r²SCAN", "starting_structure": "a calculated one from the Alexandria database"}, "ground_state": {"method": "r²SCAN", "program": "dft", "energy_above_hull_meV_per_atom": 56, "magnetic_order": "none"}, "notes_on_the_results": {"notes": ["At Ag1 and Ag2, a coarser mesh of k-points may change the gradient by up to a quarter, or by 0.04 × 10²¹ V/m² where it is small."]}, "run_times": {"this_property": ["r²SCAN single point with electric field gradients (9 atoms, 2,560 k-points): 10 s on 16 vCPUs (AMD EPYC).", "r²SCAN single point with electric field gradients (9 atoms, 1,215 k-points): 20 s on 4 vCPUs (AMD EPYC).", "Together these used 4.0 vCPU-minutes."]}}